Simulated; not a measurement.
{"formula": "SrNiIn3", "space_group": "Pnma", "property": "electric field gradients and quadrupole couplings", "method": {"name": "r²SCAN", "program": "our DFT code", "known_error": "In our tests on 74 crystals, 83 quadrupole couplings of various elements lay typically 10% from the measured ones, and within 25% four times in five, though small ones can be far off."}, "notes": ["The gradients are for atoms at rest. Vzz is the tensor's principal value of largest size. A coupling is the size of eQVzz/h, for the isotope's tabulated quadrupole moment Q (Stone, IAEA, INDC(NDS)-0833, 2021). A site's number counts its element's sites in the structure's order.", "Spin–orbit coupling is left out, which can move the gradients at and beside In. In our tests it moved some heavy elements' by next to nothing, and Bi's in Bi₂Se₃ by over half.", "The gradient at Ni is less sure than the known error says. In our repeats of gradients over 0.3 × 10²¹ V/m² that passed our other checks, our DFT code's and VASP's sizes differed by over a quarter at 17 of 48 sites of Ni and 12 of 44 of Ir, against 4% of all others."], "caution": "Some of these results are doubtful; see the notes after them.", "structure": {"cell": {"a": 8.958, "b": 4.458, "c": 11.795}, "sites": [["Sr", "4c", 0.1878, 0.25, 0.0015], ["Ni", "4c", 0.1036, 0.25, 0.3553], ["In", "4c", 0.0561, 0.25, 0.5809], ["In", "4c", 0.3663, 0.25, 0.716], ["In", "4c", 0.3782, 0.25, 0.2829]], "relaxed_in": "r²SCAN", "starting_structure": "a calculated one from the Alexandria database"}, "values": {"sites": {"Sr": {"Vzz_1e21_V_per_m2": 3.01, "asymmetry": 0.86, "isotope": "87Sr", "quadrupole_coupling_size_MHz": 22.2, "highest_NQR_line_MHz": 3.46}, "Ni": {"Vzz_1e21_V_per_m2": 1.64, "asymmetry": 0.09, "isotope": "61Ni", "quadrupole_coupling_size_MHz": 6.44, "highest_NQR_line_MHz": 3.22}, "In1": {"Vzz_1e21_V_per_m2": 8.61, "asymmetry": 0.74, "Vzz_axis": "at 58° to its shortest bond (to Ni)", "isotope": "115In", "quadrupole_coupling_size_MHz": 161, "highest_NQR_line_MHz": 25.6}, "In2": {"Vzz_1e21_V_per_m2": 8.17, "asymmetry": 0.95, "Vzz_axis": "along a", "isotope": "115In", "quadrupole_coupling_size_MHz": 152, "highest_NQR_line_MHz": 23.4}, "In3": {"Vzz_1e21_V_per_m2": -20.4, "asymmetry": 0.23, "Vzz_axis": "towards a neighbouring Ni", "isotope": "115In", "quadrupole_coupling_size_MHz": 381, "highest_NQR_line_MHz": 63.2}}}, "ground_state": {"method": "r²SCAN", "program": "our DFT code", "energy_above_hull_meV_per_atom": 66, "magnetic_order": "none"}, "notes_on_the_results": {"notes": ["By Löwdin's projections, In1's p orbital along the axis of Vzz holds 0.66 electrons, and the two across it 0.76 each on average; In2's p orbital along the axis of Vzz holds 0.63 electrons, and the two across it 0.77 each on average; In3's p orbital along the axis of Vzz holds 0.85 electrons, and the two across it 0.62 each on average. These counts move charge from anions to cations, so they compare only between sites with like neighbours, and to about 0.03 electron. In our tests such counts followed large changes of a gradient, but not always those of about 10%.", "At Sr and Ni, a coarser mesh of k-points may change the gradient by up to a quarter, or by 0.04 × 10²¹ V/m² where it is small.", "Where the asymmetry is near 1, Vzz's sign and axis say little."]}, "run_times": {"this_property": ["Our DFT code, r²SCAN single point with electric field gradients, 2 runs (20 atoms): 19 s (192 k-points) and 56 s (400 k-points) on 16 vCPUs (Intel Xeon).", "Our DFT code, r²SCAN single point (20 atoms, 192 k-points): 54 s on 16 vCPUs (Intel Xeon).", "Together these used 34 vCPU-minutes."]}}